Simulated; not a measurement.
{"formula": "Sr3SiO", "space_group": "Pnma", "property": "a calculation that gave no result", "of": {"calculation": "a search for hops in a learned potential", "settings": {"ion": "Sr", "by": "vacancy"}}, "method": {"name": "a search for hops in a learned potential, for the crystal as relaxed in r²SCAN+rVV10", "program": "UPET 0.3.1, and the DFT code"}, "caution": "The crystal's structure or ground state is in some doubt; see the notes after the results.", "structure": {"cell": {"a": 7.099, "b": 10.044, "c": 7.103}, "sites": [["Sr", "4c", 0.0069, 0.25, 0.0559], ["Sr", "8d", 0.2235, 0.0289, 0.7233], ["Si", "4c", 0.4811, 0.25, -0.004], ["O", "4a", 0, 0, 0]], "relaxed_in": "r²SCAN+rVV10", "starting_structure": "a measured one from the Crystallography Open Database"}, "ground_state": {"method": "r²SCAN+rVV10", "program": "dft", "energy_above_hull_meV_per_atom": 0, "magnetic_order": "none"}, "notes_on_the_results": {"notes": ["No barrier is given for Sr by vacancies, since the search in the learned potential failed to reach the saddle of a hop that may decide the barrier, and a second search, in PET-OMat, gave no sound path either. So DFT had no sound path to calculate. The search ran in the learned potential PET-MAD, in a supercell of 80 atoms that repeats every 14.2 Å, with the crystal's lattice held. The vacancy and its saddles were then relaxed again in a cell of 320 atoms (20.1 Å), whose energies are given. The potential has no notion of charge. The vacancy is lowest at Sr2. It is as low at Sr1. Energies are counted from the vacancy's lowest form. The vacancy's lowest hops are one from Sr2 to Sr1, of 3.59 Å, with its saddle at 0.64 eV; another from Sr2 to Sr1, of 3.59 Å, at 0.68 eV; one from Sr2 to Sr2, of 3.57 Å in the ac plane, at 0.68 eV; another from Sr2 to Sr1, of 3.59 Å, at 0.70 eV; one from Sr2 to Sr2, of 3.62 Å, at 0.71 eV. Of 12 candidate hops, 6 were followed to a saddle. As the potential relaxes them, without DFT, the hops that it followed to a saddle cross the crystal along b at 0.68 eV, which is at best an upper limit. That figure doesn't count as a value. Halfway along, and roughly relaxed by the potential in the smaller cell, 2 hops whose saddles weren't reached lie at 0.65 eV and 2.21 eV. The search broke down there, so that is no result. Their bands had their highest images at 12.22 eV and 1.58 eV when given up, which is no result either. The search was then repeated with PET-OMat as the potential. As the potential relaxes them, without DFT, the hops that it followed to a saddle cross the crystal along a at 0.54 eV, which is at best an upper limit. That figure doesn't count as a value. Halfway along, and roughly relaxed by the potential in the smaller cell, one hop whose saddle wasn't reached lies at 0.12 eV. The search broke down there, so that is no result. Its band had its highest image at 3.58 eV when given up, which is no result either. Every barrier, place, length and energy here, but the perfect crystal's, comes from structures that the learned potential relaxed and DFT didn't. Fixed settings of the search for hops, unless a run says otherwise: BFGS relaxes the defect's forms to 0.015 eV/Å or for 150 steps, whichever comes first. A band starts with 5 to 9 images between its ends, and has springs of 1 eV/Å² and the improved tangent. FIRE moves it to 0.3 eV/Å or for 25 steps, and then, with its top image climbing and looser limits for the others, to 0.04 eV/Å or for 80 steps. A band that passes a resting place is split there. A top image that hasn't settled is then moved on its own, by BFGS. A hop is given up if its ends relax to other places, if over 0.12 eV/Å is left on its top image, or if an atom jumps over 2.2 Å between images. In a larger cell BFGS relaxes each form and saddle to 0.01 eV/Å or for 110 steps, with a saddle kept from moving along its band. Any band still running 120 minutes into the search is stopped, and so is any relaxation at 180 minutes. Within one search, any second potential only recalculates the energies, with no atom moved, and its figures aren't given here.", "The remaining notes are on the crystal's structure and ground state.", "In r²SCAN+rVV10, a gap as narrow as this crystal's is often half the real one, or less."]}, "run_times": {"this_calculation": ["The learned potential PET-MAD, relaxations and nudged elastic bands for a vacancy's hops (79 atoms, at least 6 paths, minima and saddles relaxed again with 319 atoms): 21 min on 16 vCPUs (Intel Xeon).", "The learned potential PET-OMat, relaxations and nudged elastic bands for a vacancy's hops (79 atoms, at least 6 paths, minima and saddles relaxed again with 319 atoms): 12 min on 16 vCPUs (AMD EPYC).", "Together these used 9.0 vCPU-hours."]}}